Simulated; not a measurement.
{"title": "On HfF₄(100) with one added HfF₄ unit, TiCl₄ hands one Cl to one Hf atom, and leaves with one of the surface's halogen atoms", "sort": "barrier of a ligand exchange", "process": "A model of a step in thermal atomic layer etching. Materials and reagents are varied systematically, so this pair needn't be a known or workable etch.", "equation": "F* + TiCl₄ → Cl* + TiFCl₃", "notation": "A star marks what is bound to the surface. Each gas is the one written molecule, though some would condense or form dimers, as those of Al and Ga do strongly.", "surface": "HfF₄(100) with one added HfF₄ unit. The reacting atom is the added Hf. It starts with 6 F as neighbours, of which 2 F are terminal. Only paths that hand the ligand to that atom were searched. A deeper search found a form 0.09 eV lower in r²SCAN+rVV10, from which no path was sought.", "series": [{"series": "On fluorides and fluorinated surfaces, TiCl₄ hands one Cl to a metal atom, and leaves with one of the surface's halogen atoms", "what_changes": "the surface", "here": "HfF₄(100) with one added HfF₄ unit"}, {"series": "On surfaces of HfF₄, TiCl₄ hands one Cl to a metal atom, and leaves with one of the surface's halogen atoms", "what_changes": "the face or the site", "here": "HfF₄(100) with one added HfF₄ unit"}, {"series": "On HfF₄(100) with one added HfF₄ unit, a reagent hands one Cl to one Hf atom, and leaves with one of the surface's halogen atoms", "what_changes": "the reagent", "here": "TiCl₄"}, {"series": "On HfF₄(100) with one added HfF₄ unit, MCl₄ hands one Cl to one Hf atom, and leaves with one of the surface's halogen atoms", "what_changes": "the central atom M", "here": "Ti"}, {"series": "On HfF₄(100) with one added HfF₄ unit, TiCl₄ hands one Cl after another to one Hf atom", "what_changes": "the number that the atom has already", "here": 0}, {"series": "On HfF₄(100) with one added HfF₄ unit, TiL₄ hands one L to one Hf atom, and leaves with one of the surface's halogen atoms", "what_changes": "the ligand L", "here": "Cl"}], "method": {"slab": "The slab was cut from the crystal, at r²SCAN+rVV10's lattice, as a stoichiometric and nonpolar one whose ending the learned potential PET-MAD chose. Both its sides were relaxed in r²SCAN+rVV10 before its lowest atoms were held. One formula unit was then put on top, in the lowest place that the potential found, as a model of a rough surface. A search with that potential then led to a lower form of its top, which DFT confirmed and relaxed. For this record DFT relaxed all but the 54 held atoms of the slab's 165 (Hf₃₃F₁₃₂), in a periodic cell of 12.51 by 12.51 Å at 104° (1.52 nm²) that is 32.5 Å high.", "dft": "Plane-wave PAW DFT, with a cutoff of 570 eV (around which the plane waves fade out), the Γ point alone, Gaussian smearing of 0.02 eV and a dipole correction. Each gas is one molecule in a box, at the same cutoff. Structures were converged on r²SCAN+rVV10's own forces, to 0.03 eV/Å unless a doubt says otherwise, by our optimiser, in which a learned potential only chooses the next point. Each energy is then a single point with a search for lower electronic states, magnetic ones included. The values in HSE06-D3(BJ), rev-vdW-DF2, RPBE and ωB97M-V are such single points on r²SCAN+rVV10's structures, and not those methods' own minima or saddles. RPBE has no dispersion term, so can put a state that dispersion binds, as it does a large adsorbed molecule, far too high.", "search": "Paths were searched with the potential PET-MAD (PET-MAD-S 1.6, learned from r²SCAN without spin), with D3(BJ) added. From 56 choices of reacting atoms it relaxed 241 poses with the bonds half made, tried to climb from 44 of them to saddles, and drove the bonds from 20 other starts, and found 29 paths, repeats included. The choices were of these sorts: Ti goes to a terminal F of the same Hf atom; Ti goes to a terminal F that isn't bonded to that Hf atom; Ti goes to a bridging F of the same Hf atom; Ti goes to a bridging F that isn't bonded to that Hf atom. 3 of the lowest paths were then tried in DFT. The record gives one that runs downhill from the gas if there is one, and otherwise the lowest, preferring those without side reactions. Each saddle has a negative curvature in DFT, and was followed down on both sides. A lower path, or another reaction altogether, may exist. Any barrier between the gas and the path's start wasn't searched for in DFT. Where a path's products lie above its saddle, it was ranked mostly by their energy in the potential. The potential also searched for deeper bound states, from about 30 starts in which the ligand had already passed. In r²SCAN+rVV10, none had a rise to the products over 0.1 eV above the path's largest.", "zero_point_terms": "They are harmonic, from the vibrations of 12 atoms at and around the reacting bonds, with all the others held.", "warnings": "The optimiser's points go through the program's interface for dynamics, which can warn of a trajectory's energy whenever the search jumps to an unrelated structure. A real change of electronic state at a given structure shows against its single point, and is then listed as a doubt."}, "known_errors": ["This sort missed our check against the temperatures at which chlorosilanes begin to exchange Cl for F on fluoride powders, which tests only an order. Over 14 cases, the path's highest point over the free reagent in r²SCAN+rVV10 put 16 of 22 like pairs (73%) in the measured order, where the mark was 75% and chance gives 50%. No other reagent or sort of surface was tested. Si(CH₃)₄, which doesn't react, lay above SiCl₄ on 5 of the 5 fluorides that have both values, where the mark was 5 of 6. No single step's measured barrier was found.", "A search with twice the effort and another seed led DFT to a highest saddle or a product over 0.1 eV lower in 8 of 28 repeated cases (by up to 1.19 eV), and to another sort of outcome in 3. On bare oxides alone, it found a lower one in 4 of 7. A finer k-mesh changed 14 cases' energies by 0.003 eV on average (0.4% of their mean size), and by at most 0.01.", "Molecules and crystals passed our check of the changes between like cases, against measured or tabulated enthalpies, which include the vibrations that these energies lack. r²SCAN+rVV10's mean errors, with their shares of the enthalpies' mean size, were 0.17 eV (5%) for 19 sublimations of halides, 0.10 eV (9%) for 13 gaseous dimers and adducts, 0.31 eV (33%) for 9 gas reactions that each exchange two to four F for Cl (half of it from InF₃ alone) and 0.33 eV (35%) for 4 reactions that form gaseous acetylacetonates. In the first two groups its values mostly lie above the enthalpies. On r²SCAN+rVV10's structures the four shares were 4, 8, 50 and 52% in HSE06-D3(BJ); 11, 10, 39 and 46% in rev-vdW-DF2; 43, 42, 41 and 53% in RPBE; 4, 5, 35 and 24% in ωB97M-V.", "Energies are electronic ones, extrapolated to no smearing, with no zero-point, thermal or entropy terms and no spin–orbit coupling. They hold for this slab and coverage, and the slab's size wasn't varied for this case."], "reacting_bonds": {"site_and_mechanism": "Ti goes to a terminal F of the same Hf atom", "bonds_to_form": ["Cl167–Hf161", "Ti166–F165"], "bonds_to_break": ["Ti166–Cl167"], "bonds_free_to_break_or_stay": ["F165–Hf161"]}, "outcome": "One saddle was found on the path. The step's largest rise is from the path's start to the products apart.", "values": [{"quantity": "barrier", "definition": "The energy of the saddle less that of the path's start.", "eV": {"r²SCAN+rVV10": 0.17, "HSE06-D3(BJ)": 0.07, "rev-vdW-DF2": 0.1, "RPBE": -0.12, "ωB97M-V": 0.16}, "agreement": "The slab's 4 methods with dispersion span 0.10 eV, or 59% of r²SCAN+rVV10's value. RPBE, without dispersion, has the opposite sign to r²SCAN+rVV10.", "zero_point_term_to_add_eV": {"r²SCAN+rVV10": -0.01}}, {"quantity": "saddle's energy from the gas", "definition": "The energy of the saddle less that of the reactants apart. It's negative where the saddle lies below the gas's level.", "eV": {"r²SCAN+rVV10": -0.98, "HSE06-D3(BJ)": -0.97, "rev-vdW-DF2": -0.62, "RPBE": 0.52, "ωB97M-V": -1.0}, "agreement": "The slab's 4 methods with dispersion agree on the sign, and span 0.38 eV, or 39% of r²SCAN+rVV10's value. RPBE, without dispersion, has the opposite sign to r²SCAN+rVV10.", "zero_point_term_to_add_eV": {"r²SCAN+rVV10": 0.04}}, {"quantity": "reverse barrier", "definition": "The energy of the saddle less that of the path's end.", "eV": {"r²SCAN+rVV10": 0.06, "HSE06-D3(BJ)": 0.08, "rev-vdW-DF2": 0.08, "RPBE": 0.14, "ωB97M-V": 0.06}, "agreement": "The slab's 4 methods with dispersion span 0.02 eV.", "zero_point_term_to_add_eV": {"r²SCAN+rVV10": 0.0}}, {"quantity": "largest rise", "definition": "Each method's own largest rise from one state to a later one, between the reactants and the products, among the states that it calculated. In r²SCAN+rVV10 it's from the path's start to the products apart.", "eV": {"r²SCAN+rVV10": 1.2, "HSE06-D3(BJ)": 1.09, "rev-vdW-DF2": 0.79, "RPBE": 0.64, "ωB97M-V": 1.17}, "agreement": "The slab's 4 methods with dispersion span 0.41 eV, or 34% of r²SCAN+rVV10's value.", "zero_point_term_to_add_eV": {"r²SCAN+rVV10": -0.04}}, {"quantity": "adsorption energy", "definition": "The energy of the path's start less that of the reactants apart. It's negative where the gas binds. That state is a chemically bound adduct, with Ti166–F165 formed. Only places near the reacting sites were searched.", "eV": {"r²SCAN+rVV10": -1.15, "HSE06-D3(BJ)": -1.04, "rev-vdW-DF2": -0.72, "RPBE": 0.64, "ωB97M-V": -1.16}, "agreement": "The slab's 4 methods with dispersion agree on the sign, and span 0.44 eV, or 38% of r²SCAN+rVV10's value. RPBE, without dispersion, has the opposite sign to r²SCAN+rVV10.", "zero_point_term_to_add_eV": {"r²SCAN+rVV10": 0.04}}, {"quantity": "reaction energy", "definition": "The energy of the products apart less that of the reactants apart. It's negative where the step releases energy. The surface after was relaxed from this path's end, and may not be in its lowest form.", "eV": {"r²SCAN+rVV10": 0.05, "HSE06-D3(BJ)": 0.03, "rev-vdW-DF2": 0.07, "RPBE": 0.1, "ωB97M-V": 0.01}, "agreement": "The slab's 4 methods with dispersion agree on the sign, and span 0.06 eV. RPBE, without dispersion, has the same sign as r²SCAN+rVV10.", "zero_point_term_to_add_eV": {"r²SCAN+rVV10": 0.0}}, {"quantity": "reaction energy before anything leaves", "definition": "The energy of the path's end less that of the reactants apart.", "eV": {"r²SCAN+rVV10": -1.04, "HSE06-D3(BJ)": -1.05, "rev-vdW-DF2": -0.7, "RPBE": 0.38, "ωB97M-V": -1.06}, "agreement": "The slab's 4 methods with dispersion agree on the sign, and span 0.36 eV, or 35% of r²SCAN+rVV10's value. RPBE, without dispersion, has the opposite sign to r²SCAN+rVV10.", "zero_point_term_to_add_eV": {"r²SCAN+rVV10": 0.04}}, {"quantity": "desorption energy of what leaves", "definition": "The energy of the products apart less that of the path's end. It includes the surface's relaxation afterwards, and no barrier to it was searched for.", "eV": {"r²SCAN+rVV10": 1.09, "HSE06-D3(BJ)": 1.09, "rev-vdW-DF2": 0.78, "RPBE": -0.28, "ωB97M-V": 1.07}, "agreement": "The slab's 4 methods with dispersion agree on the sign, and span 0.31 eV, or 28% of r²SCAN+rVV10's value. RPBE, without dispersion, has the opposite sign to r²SCAN+rVV10.", "zero_point_term_to_add_eV": {"r²SCAN+rVV10": -0.03}}, {"quantity": "reaction energy once the surface has settled", "definition": "The same equation's energy, with the surface after in the lowest form that a separate search found for the ligand on that atom. It was relaxed by DFT, at a cutoff of 570 eV throughout, and no path to it was calculated. This record's doubts don't cover that form. It counts from the lower form of the starting surface, and not from the path's own. Any moves count from a rebuilt surface, 0.09 eV below the prepared one in r²SCAN+rVV10, in which the Hf atom has 6 F as neighbours. r²SCAN+rVV10 chose those forms, and in rev-vdW-DF2, RPBE and HSE06-D3(BJ) the path's own starting surface is lower, and in rev-vdW-DF2 and RPBE the path's own product is lower.", "eV": {"r²SCAN+rVV10": 0.01, "rev-vdW-DF2": 0.04, "RPBE": 0.04, "HSE06-D3(BJ)": 0.0, "ωB97M-V": -0.02}, "agreement": "The slab's 4 methods with dispersion lie on both sides of zero, and span 0.06 eV."}], "rate_constants": {"about": "log₁₀ of rates in s⁻¹ over one saddle at one site, by harmonic transition-state theory. Each takes its method's energies, and r²SCAN+rVV10's quantum vibrations of the atoms that the zero-point terms cover, with those under 50 cm⁻¹ raised to that. The spread is that of the methods with dispersion. It isn't the whole error, since tunnelling, other paths, anharmonic motion and the other atoms' entropy are left out. None is given where a barrier is too low for the theory, or from a molecule that the method binds by under 3kT. They haven't been checked against measurements, and aren't rates of growth or etching.", "tables": [{"of": "From the gas over the saddle. It's for a free site and an ideal gas at 1 Torr, and holds while adsorbed molecules mostly desorb again. None is given where they would mostly fill the site. The products lie above this saddle, so the whole step can be far slower.", "rates": [{"celsius": 350, "log10_per_second": {"r²SCAN+rVV10": null, "HSE06-D3(BJ)": null, "rev-vdW-DF2": 3.9, "RPBE": -5.4, "ωB97M-V": null}}]}, {"of": "From the path's start over the saddle. The molecule can desorb instead, so this doesn't rank gases by how readily they react. The products lie above this saddle, so the whole step can be far slower.", "rates": [{"celsius": 150, "log10_per_second": {"r²SCAN+rVV10": 10.6, "HSE06-D3(BJ)": 11.7, "rev-vdW-DF2": 11.4, "RPBE": null, "ωB97M-V": 10.7}, "spread_in_decades": 1.1}, {"celsius": 250, "log10_per_second": {"r²SCAN+rVV10": 10.9, "HSE06-D3(BJ)": 11.9, "rev-vdW-DF2": 11.6, "RPBE": null, "ωB97M-V": 11.0}, "spread_in_decades": 1.0}, {"celsius": 350, "log10_per_second": {"r²SCAN+rVV10": 11.2, "HSE06-D3(BJ)": 12.0, "rev-vdW-DF2": 11.8, "RPBE": null, "ωB97M-V": 11.3}, "spread_in_decades": 0.8}]}, {"of": "Backwards from the path's end over the saddle. The molecule can desorb instead, so this doesn't rank gases by how readily they react.", "rates": [{"celsius": 150, "log10_per_second": {"r²SCAN+rVV10": 11.4, "HSE06-D3(BJ)": 11.1, "rev-vdW-DF2": 11.1, "RPBE": null, "ωB97M-V": 11.4}, "spread_in_decades": 0.3}, {"celsius": 250, "log10_per_second": {"r²SCAN+rVV10": 11.6, "HSE06-D3(BJ)": 11.3, "rev-vdW-DF2": 11.3, "RPBE": null, "ωB97M-V": 11.5}, "spread_in_decades": 0.3}, {"celsius": 350, "log10_per_second": {"r²SCAN+rVV10": 11.7, "HSE06-D3(BJ)": 11.4, "rev-vdW-DF2": 11.5, "RPBE": null, "ωB97M-V": 11.6}, "spread_in_decades": 0.3}]}]}, "notes": ["The bond Ti166–F165 is already made at the path's start, so the reagent is chemically bound there, and any barrier to that bond's forming is unknown."], "states": {"about": "All of these are r²SCAN+rVV10's, unless a key names another method. An atom's number is its place in the cell, and a bonded neighbour is any atom within about 1.3 times the sum of the covalent radii, which at a saddle can be a mere contact. Energies count from the surface before the step, with any arriving gas far away. An imaginary wavenumber is from DFT's curvature along a direction that the optimiser's model gave, so its size is a lower limit. A slab's gap and edges are those of the whole thin slab at its k-points, surface states and underside included, so they aren't the material's own. Where a molecule has no bound empty level, its LUMO is a state of its box. The dipole is the whole cell's, and is positive where its positive end is on top.", "in_order": [{"state": "the surface before the step", "is": "a minimum", "lengths_Å": {"F165–Hf161": 1.87}, "bonded_neighbours_Å": {"Hf161": "F165 1.87, F162 1.88, F163 2.07, F150 2.08, F164 2.13, F144 2.15", "F165": "Hf161 1.87"}, "bader_charges_e": {"Hf161": 2.89, "F165": -0.67}, "gap_eV": {"r²SCAN+rVV10": 5.66, "HSE06-D3(BJ)": 7.23}, "band_edges_from_the_vacuum_eV": {"r²SCAN+rVV10": {"highest_filled": -10.51, "lowest_empty": -4.85}, "HSE06-D3(BJ)": {"highest_filled": -11.68, "lowest_empty": -4.45}}, "dipole_e_Å": -0.05}, {"state": "the arriving gas", "is": "a molecule of TiCl₄", "lengths_Å": {"Ti166–Cl167": 2.17}, "bonded_neighbours_Å": {"Ti166": "Cl167 2.17, Cl170 2.17, Cl169 2.17, Cl168 2.17", "Cl167": "Ti166 2.17"}, "bader_charges_e": {"Ti166": 2.03, "Cl167": -0.51}, "homo_lumo_gap_eV": {"r²SCAN+rVV10": 4.07, "HSE06-D3(BJ)": 5.11}}, {"state": "the path's start", "is": "a minimum", "energy_eV": -1.15, "lengths_Å": {"Cl167–Hf161": 2.49, "Ti166–F165": 2.05, "Ti166–Cl167": 2.58, "F165–Hf161": 2.05}, "bonded_neighbours_Å": {"Hf161": "F162 1.88, F165 2.05, F150 2.08, F163 2.13, F144 2.16, F164 2.22, Cl167 2.49", "F165": "Ti166 2.05, Hf161 2.05", "Ti166": "F165 2.05, F147 2.10, Cl169 2.18, Cl170 2.18, Cl168 2.23, Cl167 2.58", "Cl167": "Hf161 2.49, Ti166 2.58"}, "bader_charges_e": {"Hf161": 2.86, "F165": -0.74, "Ti166": 2.15, "Cl167": -0.61, "sum over the atoms from the gas": 0.1}, "gap_eV": {"r²SCAN+rVV10": 3.34, "HSE06-D3(BJ)": 4.39}, "dipole_e_Å": -0.16, "other_bonds_since_the_reactants": "F147–Ti166 formed"}, {"state": "the saddle", "is": "a saddle", "energy_eV": -0.98, "lengths_Å": {"Cl167–Hf161": 2.36, "Ti166–F165": 1.96, "Ti166–Cl167": 3.45, "F165–Hf161": 2.11}, "angles_deg": {"Ti166–Cl167–Hf161": 79, "F165–Hf161–Cl167": 79, "Cl167–Ti166–F165": 56, "Hf161–F165–Ti166": 139}, "imaginary_wavenumber_per_cm": 22, "bonded_neighbours_Å": {"Hf161": "F162 1.88, F150 2.10, F165 2.11, F163 2.15, F144 2.20, F164 2.31, Cl167 2.36", "F165": "Ti166 1.96, Hf161 2.11", "Ti166": "F165 1.96, F147 2.07, Cl170 2.16, Cl169 2.17, Cl168 2.20", "Cl167": "Hf161 2.36"}, "bader_charges_e": {"Hf161": 2.82, "F165": -0.73, "Ti166": 2.16, "Cl167": -0.62}, "gap_eV": {"r²SCAN+rVV10": 3.28, "HSE06-D3(BJ)": 4.39}, "dipole_e_Å": -0.09, "other_bonds_since_the_reactants": "F147–Ti166 formed"}, {"state": "the path's end", "is": "a minimum", "energy_eV": -1.04, "lengths_Å": {"Cl167–Hf161": 2.33, "Ti166–F165": 1.99, "Ti166–Cl167": 4.23, "F165–Hf161": 2.09}, "bonded_neighbours_Å": {"Hf161": "F162 1.88, F165 2.09, F150 2.13, F163 2.18, F144 2.20, F164 2.36, Cl167 2.33", "F165": "Ti166 1.99, Hf161 2.09", "Ti166": "F165 1.99, F147 2.01, Cl170 2.15, Cl169 2.18, Cl168 2.22", "Cl167": "Hf161 2.33"}, "bader_charges_e": {"Hf161": 2.81, "F165": -0.74, "Ti166": 2.17, "Cl167": -0.59}, "gap_eV": {"r²SCAN+rVV10": 3.29, "HSE06-D3(BJ)": 4.39}, "dipole_e_Å": -0.08, "other_bonds_since_the_reactants": "F147–Ti166 formed"}, {"state": "the surface after the step", "is": "a minimum", "lengths_Å": {"Cl167–Hf161": 2.31}, "bonded_neighbours_Å": {"Hf161": "F162 1.88, F163 2.07, F150 2.08, F164 2.14, F144 2.14, Cl167 2.31", "Cl167": "Hf161 2.31"}, "bader_charges_e": {"Hf161": 2.8, "Cl167": -0.59}, "gap_eV": {"r²SCAN+rVV10": 4.03, "HSE06-D3(BJ)": 5.12}, "band_edges_from_the_vacuum_eV": {"r²SCAN+rVV10": {"highest_filled": -8.87, "lowest_empty": -4.84}, "HSE06-D3(BJ)": {"highest_filled": -9.55, "lowest_empty": -4.43}}, "dipole_e_Å": -0.05}, {"state": "the leaving gas", "is": "a molecule of TiCl₃F", "lengths_Å": {"Ti166–F165": 1.74}, "bonded_neighbours_Å": {"F165": "Ti166 1.74", "Ti166": "F165 1.74, Cl168 2.18, Cl169 2.18, Cl170 2.18"}, "bader_charges_e": {"F165": -0.59, "Ti166": 2.13}, "homo_lumo_gap_eV": {"r²SCAN+rVV10": 4.17, "HSE06-D3(BJ)": 5.21}}]}, "structures": {"about": "Positions in Å of the reacting groups and the atoms that hold them, with the vacuum along +z. The minima and saddles are r²SCAN+rVV10's. The slab is periodic in its plane, so two bonded atoms may be printed a cell apart.", "the path's start": "F144 3.35 0.65 18.56; F147 2.09 -4.33 18.92; F150 2.21 -2.08 17.99; Hf161 2.90 -1.12 19.70; F162 3.58 -0.15 21.15; F163 1.07 -0.12 19.25; F164 4.88 -1.40 18.72; F165 3.76 -2.92 20.20; Ti166 2.68 -4.50 20.92; Cl167 1.22 -2.38 21.06; Cl168 4.03 -6.06 20.07; Cl169 3.58 -4.23 22.89; Cl170 0.93 -5.69 21.41", "the saddle": "F144 3.35 0.62 18.52; F147 2.44 -4.56 18.89; F150 2.21 -2.21 18.15; Hf161 2.90 -1.11 19.80; F162 4.00 -0.15 20.97; F163 1.09 -0.12 19.17; F164 4.90 -1.52 18.73; F165 3.70 -3.00 20.28; Ti166 3.06 -4.76 20.85; Cl167 1.38 -1.81 21.46; Cl168 4.02 -6.61 20.15; Cl169 4.07 -4.51 22.76; Cl170 1.09 -5.38 21.46", "the path's end": "F144 3.38 0.56 18.49; F147 3.06 -4.74 18.72; F150 2.23 -2.41 18.32; Hf161 2.96 -1.12 19.84; F162 4.27 -0.22 20.84; F163 1.13 -0.23 19.06; F164 4.94 -1.66 18.68; F165 3.65 -3.02 20.40; Ti166 3.49 -4.98 20.67; Cl167 1.52 -1.37 21.66; Cl168 3.89 -7.09 20.10; Cl169 4.83 -4.84 22.38; Cl170 1.50 -5.05 21.47"}, "run_times": ["search for a molecule's low forms with the learned potential OrbMol-v2, 2 runs (5 atoms): 14 to 16 s each on 8 vCPUs (AMD EPYC).", "search for the step's paths with the learned potential PET-MAD and D3(BJ) (170 atoms): 11,836 s on 16 vCPUs (AMD EPYC).", "r²SCAN+rVV10 relaxation, with the learned potential PET-MAD choosing the steps, 14 runs (165 to 170 atoms): 100 to 301 s each on 16 vCPUs (AMD EPYC, AMD EPYC 9755, Intel Xeon).", "r²SCAN+rVV10 single point, with a search for lower electronic states, 17 runs (165 to 170 atoms): 160 to 678 s each on 16 vCPUs (AMD EPYC, AMD EPYC 9755, Intel Xeon).", "r²SCAN+rVV10 relaxation of a molecule in the DFT code, with the learned potential PET-MAD choosing the steps, 3 runs (5 atoms): 20 to 24 s each on 8 vCPUs (AMD EPYC, Intel Xeon).", "r²SCAN+rVV10 single point of a molecule in the DFT code, with a search for lower electronic states, 5 runs (5 atoms): 30 to 44 s each on 8 vCPUs (AMD EPYC).", "r²SCAN+rVV10 search for saddles and their ends in the DFT code, with the learned potential PET-MAD choosing the steps (170 atoms): 1,687 s on 16 vCPUs (AMD EPYC).", "rev-vdW-DF2 single point of a molecule in the DFT code, with a search for lower electronic states, 4 runs (5 atoms): 15 to 27 s each on 8 vCPUs (AMD EPYC).", "RPBE single point of a molecule in the DFT code, with a search for lower electronic states, 4 runs (5 atoms): 8 to 14 s each on 8 vCPUs (AMD EPYC).", "HSE06-D3(BJ) single point of a molecule in the DFT code, with a search for lower electronic states, 2 runs (5 atoms): 21 to 23 s each on 8 vCPUs (AMD EPYC).", "ωB97M-V single point of a molecule in the DFT code, with a search for lower electronic states, 2 runs (5 atoms): 53 to 58 s each on 8 vCPUs (AMD EPYC).", "rev-vdW-DF2 single point, with a search for lower electronic states, 3 runs (165 atoms): 122 to 256 s each on 16 vCPUs (AMD EPYC 9755, Intel Xeon).", "RPBE single point, with a search for lower electronic states, 3 runs (165 atoms): 95 to 253 s each on 16 vCPUs (AMD EPYC, AMD EPYC 9755).", "HSE06-D3(BJ) single point, with a search for lower electronic states (165 atoms): 23 s on one H200.", "ωB97M-V single point, with a search for lower electronic states (165 atoms): 68 s on one H200.", "rev-vdW-DF2 single points on 4 structures in the DFT code, with a search for lower electronic states (170 atoms): 548 s on 16 vCPUs (Intel Xeon).", "RPBE single points on 4 structures in the DFT code, with a search for lower electronic states (170 atoms): 250 s on 16 vCPUs (AMD EPYC).", "HSE06-D3(BJ) single points on 4 structures in the DFT code, with a search for lower electronic states (170 atoms): 98 s on one H200.", "ωB97M-V single points on 4 structures in the DFT code, with a search for lower electronic states (170 atoms): 286 s on one H200.", "r²SCAN+rVV10 force constants by finite differences in the DFT code, 5 runs (165 to 170 atoms): 604 to 1,242 s each on 16 vCPUs (AMD EPYC).", "r²SCAN+rVV10 force constants by finite differences in the DFT code, 2 runs (5 atoms): 84 to 97 s each on 8 vCPUs (AMD EPYC).", "search for bound states with the learned potential PET-MAD and D3(BJ) (170 atoms): 676 s on 16 vCPUs (AMD EPYC).", "search for low forms with the learned potential PET-MAD and D3(BJ), 3 runs (160 to 165 atoms): 2,522 to 6,063 s each on 16 vCPUs (AMD EPYC).", "search for low forms with the learned potential PET-MAD and D3(BJ) (165 atoms): 3,298 s on 32 vCPUs (AMD EPYC).", "HSE06-D3(BJ) single point, with a search for lower electronic states, 2 runs (165 atoms): 26 to 28 s each on one H100.", "ωB97M-V single point, with a search for lower electronic states, 2 runs (165 atoms): 86 to 94 s each on one H100.", "r²SCAN+rVV10 relaxation of a molecule in the DFT code, with the learned potential OrbMol-v2 choosing the steps, 2 runs (5 atoms): 15 to 17 s each on 16 vCPUs (AMD EPYC).", "HSE06-D3(BJ) single point of a molecule in the DFT code, with a search for lower electronic states (5 atoms): 10 s on one H100.", "ωB97M-V single point of a molecule in the DFT code, with a search for lower electronic states, 2 runs (5 atoms): 13 to 16 s each on one H200.", "HSE06-D3(BJ) single point of a molecule in the DFT code, with a search for lower electronic states (5 atoms): 14 s on one H200."]}